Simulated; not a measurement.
{"formula": "LaAu2Al", "space_group": "R-3m", "property": "orbital make-up of the electronic states", "method": {"name": "r²SCAN, with Löwdin's projections of the states", "program": "our DFT code", "known_error": "In our tests on 61 crystals, our DFT code and VASP agreed within 0.05 eV on a centre and 1 point on a share nine times in ten, but another choice of orbitals often changes a share by 10 to 60% of itself, and typically moves a centre by 0.1 eV, or by 0.3 for an early metal's d and 0.7 for a metal's p."}, "notes": ["Our DFT code projects the states on free atoms' orbitals, made orthogonal by Löwdin's method, and our own script averages over energy, so counts and shares are approximate.", "A shell's centre is the mean energy of the middle 80% of its filled states, over all its element's atoms, and its marks are the means around their 10% and 90% points. Its count includes its share of the bonds, so a formally empty shell has one too.", "Energies are from the Fermi level, and states are counted down to −12 eV, or −17 for La 5d and Al 3p. A shell may have gaps between its marks, so its centre is a mean and needn't be a level. Weight in a distant band can pull a mark far out, and the centre too.", "Densities of states are of both spins, and are converged to about 5%, except beside narrow peaks and in dips. Those at the Fermi level are averaged over about 0.1 eV, so beside a steep edge they take in its tail.", "The rest of the states lies in shells that aren't named, such as most elements' outer s, or in no orbital, as between the atoms. Most metals' empty p shells aren't projected on, so their neighbours' counts and shares take in part of that weight.", "The d shell of La is wide enough to take in part of the neighbours' states, so its weight in the filled states and at the Fermi level can be too high.", "The f shell of La is empty in the free atom, so its count is mixed in from other states, and its weight in the filled states and at the Fermi level depends much on the projection.", "These states are calculated without spin–orbit coupling, which would split Au 5d."], "structure": {"cell": {"a": 4.414, "c": 16.15}, "sites": [["La", "3a", 0, 0, 0], ["Au", "6c", 0, 0, 0.2142], ["Al", "3b", 0, 0, 0.5]], "relaxed_in": "r²SCAN", "starting_structure": "a calculated one from the Alexandria database"}, "values": {"filled_shells": {"La 5d": {"electrons_per_atom": 2.0, "centre_eV": -2.51, "lower_mark_eV": -6.4, "upper_mark_eV": -0.2}, "La 4f": {"electrons_per_atom": 0.2, "centre_eV": -2.06, "lower_mark_eV": -5.6, "upper_mark_eV": -0.2}, "Au 5d": {"electrons_per_atom": 9.6, "centre_eV": -5.16, "lower_mark_eV": -6.4, "upper_mark_eV": -4.0}, "Al 3p": {"electrons_per_atom": 2.5, "centre_eV": -3.04, "lower_mark_eV": -6.7, "upper_mark_eV": -0.3}}, "states_at_the_fermi_level_per_eV_per_atom": 0.7, "mean_states_per_eV_per_atom_in_ranges_from_the_fermi_level": {"−1.5 to 0 eV": 0.47, "−0.3 to 0 eV": 0.63, "0 to 0.3 eV": 0.76, "0 to 1.5 eV": 0.55}, "shares_at_the_fermi_level_percent": {"La 5d": 40, "Al 3p": 30, "Au 5d": 7, "La 4f": 4, "the rest": 20}, "states_at_the_fermi_level_per_eV_per_atom_of_its_element": {"La 5d": 1.11, "La 4f": 0.12, "Au 5d": 0.092, "Al 3p": 0.84}}, "ground_state": {"method": "r²SCAN", "program": "our DFT code", "energy_above_hull_meV_per_atom": 78, "magnetic_order": "none"}, "notes_on_the_results": {"notes": ["Within 1.5 eV of the Fermi level the density of states, per eV and atom and averaged over about 0.1 eV, is highest (0.79) at +0.10 eV. It stays above half of that from −0.88 to +1.38 eV. Within 1.5 eV of the Fermi level it is lowest (0.23) at the lower end of that range."]}, "run_times": {"this_property": ["Our DFT code, r²SCAN single point with density of states (4 atoms, 10×10×10 k-mesh, 18×18×18 k-mesh for the density of states): 14 s on 16 vCPUs (Intel Xeon)."]}}